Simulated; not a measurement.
{"formula": "Li4Rh2TlIn", "space_group": "P-4m2", "property": "orbital make-up of the electronic states", "method": {"name": "r²SCAN, with Löwdin's projections of the states", "program": "our DFT code", "known_error": "In our tests on 61 crystals, our DFT code and VASP agreed within 0.05 eV on a centre and 1 point on a share nine times in ten, but another choice of orbitals often changes a share by 10 to 60% of itself, and typically moves a centre by 0.1 eV, or by 0.3 for an early metal's d and 0.7 for a metal's p."}, "notes": ["Our DFT code projects the states on free atoms' orbitals, made orthogonal by Löwdin's method, and our own script averages over energy, so counts and shares are approximate.", "A shell's centre is the mean energy of the middle 80% of its filled states, over all its element's atoms, and its marks are the means around their 10% and 90% points. Its count includes its share of the bonds, so a formally empty shell has one too.", "Energies are from the Fermi level, and states are counted down to −12 eV, or −17 for Tl 6s, Tl 6p, In 5s and In 5p. A shell may have gaps between its marks, so its centre is a mean and needn't be a level. Weight in a distant band can pull a mark far out, and the centre too.", "Densities of states are of both spins, and are converged to about 5%, except beside narrow peaks and in dips. Those at the Fermi level are averaged over about 0.1 eV, so beside a steep edge they take in its tail.", "The rest of the states lies in shells that aren't named, such as most elements' outer s, or in no orbital, as between the atoms. Most metals' empty p shells aren't projected on, so their neighbours' counts and shares take in part of that weight.", "These states are calculated without spin–orbit coupling, which would split In 5p and Tl 6p."], "structure": {"cell": {"a": 4.457, "c": 6.292}, "sites": [["Li", "1a", 0, 0, 0], ["Li", "1c", 0.5, 0.5, 0.5], ["Li", "2g", 0, 0.5, 0.2502], ["Rh", "2g", 0, 0.5, 0.7429], ["Tl", "1b", 0.5, 0.5, 0], ["In", "1d", 0, 0, 0.5]], "relaxed_in": "r²SCAN", "starting_structure": "a calculated one from the Open Quantum Materials Database"}, "values": {"filled_shells": {"Rh 4d": {"electrons_per_atom": 8.7, "centre_eV": -1.82, "lower_mark_eV": -2.9, "upper_mark_eV": -1.0}, "Tl 6s": {"electrons_per_atom": 1.4, "centre_eV": -7.24, "lower_mark_eV": -8.0, "upper_mark_eV": -3.9}, "Tl 6p": {"electrons_per_atom": 2.4, "centre_eV": -2.39, "lower_mark_eV": -3.6, "upper_mark_eV": -0.5}, "In 5s": {"electrons_per_atom": 1.3, "centre_eV": -5.98, "lower_mark_eV": -6.7, "upper_mark_eV": -2.8}, "In 5p": {"electrons_per_atom": 2.4, "centre_eV": -2.45, "lower_mark_eV": -3.5, "upper_mark_eV": -0.5}}, "states_at_the_fermi_level_per_eV_per_atom": 0.34, "mean_states_per_eV_per_atom_in_ranges_from_the_fermi_level": {"−1.5 to 0 eV": 0.73, "−0.3 to 0 eV": 0.36, "0 to 0.3 eV": 0.34, "0 to 1.5 eV": 0.35}, "shares_at_the_fermi_level_percent": {"Rh 4d": 39, "In 5p": 20, "Tl 6p": 20, "Tl 6s": 2, "In 5s": 2, "the rest": 17}, "states_at_the_fermi_level_per_eV_per_atom_of_its_element": {"Rh 4d": 0.52, "Tl 6s": 0.053, "Tl 6p": 0.55, "In 5s": 0.052, "In 5p": 0.56}}, "ground_state": {"method": "r²SCAN", "program": "our DFT code", "energy_above_hull_meV_per_atom": 9, "magnetic_order": "none"}, "notes_on_the_results": {"notes": ["Within 1.5 eV of the Fermi level the density of states, per eV and atom and averaged over about 0.1 eV, is highest (2.44) at −1.40 eV. It stays above half of that from −1.73 to −1.27 eV, which reaches beyond those 1.5 eV. Within 1.5 eV of the Fermi level it is lowest (0.30) at the upper end of that range."]}, "run_times": {"this_property": ["Our DFT code, r²SCAN single point with density of states (8 atoms, 384 k-points, 2,475-point k-mesh for the density of states): 21 s on 16 vCPUs (Intel Xeon)."]}}